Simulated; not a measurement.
{"material": "amorphous Sc₀.₈Ho₀.₂O₁.₀₉N₀.₂₇ on monolayer WSe₂", "family": "amorphous insulators on monolayer channels", "design": {"channel": "WSe2", "host": "Sc", "guest": "Ho", "share": 0.2, "nitrogen": 0.2}, "what": "one periodic stack of amorphous Sc₀.₈Ho₀.₂O₁.₀₉N₀.₂₇ and monolayer WSe₂, with two interfaces", "formula": "Ho11Sc43W12H8N16O61Se24", "method": "A stack is periodic, with one perfect trigonal prismatic sheet of 12 formula units between the two faces of a film of the insulator. The film was melted and quenched alone by the learned potential PET-MAD, with every mass set to 25 u, and four hydrogens on each face, which extra anions balance (two H₂O in an oxide). Restraints kept it within 21 Å, the anions apart, and each hydrogen on an anion near its face. That potential, with D3's dispersion, laid the sheet on the film and set the stack's height. Then r²SCAN+rVV10 relaxed its atoms for up to about eight steps at Γ, and r²SCAN at one other k-point lined up the sheet and the film's middle by the potentials at their atoms. The insulator's edges are medians over 6 cells of the glass alone, which PET-MAD quenched and r²SCAN relaxed. They are from PBE0 with 1/ε∞ of exact exchange, in one snapshot of PET-MAD's zero-point and 300 K vibrations. The sheet is cut from the 2H crystal, as r²SCAN+rVV10 relaxes that. Its edges are the free sheet's in HSE06, each moved as spin–orbit coupling moves r²SCAN's. The code is our DFT code, but for the crystal, the spin–orbit shifts and the glass's ε∞, which are VASP's.", "check_against_measurements": {"summary": "This method failed its check, against 20 barriers for holes by photoemission on MoS₂ and WS₂ of one or more layers. A change of insulator was 1.31 eV off (root mean square), where 0.5 was allowed and predicting no change gives 1.28. The values were 1.0 eV off, and the worst, one each of TiO₂ and ZnO, 2.5 eV. Three changes of channel on silica were 0.95 eV off, against 0.57. Six conduction edges by internal photoemission were from 0.4 eV too low to 1.4 eV too high. These figures are from before hydrogen was tethered to the anions in the melt. The channel's gap, which the barrier for electrons subtracts, is unchecked, as are the density, the permittivity and the bonds.", "properties": {}}, "known_limit": "Where our DFT code holds a lanthanide's 4f shell in the core, it uses pslibrary's PAW files with an added f projector. That projector was set by agreement with VASP, so a repeat in VASP isn't wholly independent.", "caveats": ["The barriers rest on the dipoles of the film's faces, which the potential and the assumed amount of hydrogen set, and the standard errors leave that out. The potential feels no long-range field, and nothing keeps a film unpolarised. So a stack's barriers are for the film's middle, between faces whose own can differ by 2 eV. An insulator that is grown on a sheet may meet it quite differently, and its screening of the sheet's gap isn't included.", "A stack has a gap if r²SCAN gives it over 0.3 eV at its one k-point. The others are averaged in, and the mean is unsound if they are the majority.", "The learned potential treated Ho as Y. DFT has Ho with its 4f shell in the core, so the edges leave out any 4f levels.", "By our own rule, a cell is partly crystallised if its cations' strongest Bragg peak is over half a perfect crystal's. Glassy ones have 0.15 to 0.4 of it, and some lie between.", "The hybrid's gaps of these glasses can miss those of real films by about 2 eV either way. Silica's is 9.9 eV against a measured 8.9 (Afanas'ev and Stesmans, 2000).", "The quick quench leaves defects in some films, such as molecules of water, or silicon with under four anions."], "this_stack": {"electron_barrier_ev": 2.159, "hole_barrier_ev": 0.526, "r2scan_gap_at_one_k_point_ev": 1.137}, "mean_of_all_stacks": {"electron_barrier_ev": 2.282, "hole_barrier_ev": 0.401, "percent_with_a_gap": 100.0}, "partly_crystallised": false, "strongest_bragg_peak_of_the_cations": 0.373, "closest_pair_across_without_hydrogen": {"atoms": "Se–O", "angstrom": 3.26}, "hydrogens_on_no_anion": 0, "oxygens_with_two_or_more_hydrogens": 0, "quench_ps": 15.0, "structure_from_learned_potential": {"lattice_angstrom": [[11.424, 0.0, 0.0], [-5.712, 9.894, 0.0], [0.0, 0.0, 26.055]], "sites_fractional": [["W", 0.1594, 0.6711, 0.0658], ["Se", 0.8242, 0.3372, 0.0037], ["Se", 0.827, 0.3377, 0.1295], ["W", 0.3251, 0.0032, 0.0664], ["Se", 0.9919, 0.6695, 0.0019], ["Se", 0.9937, 0.6719, 0.1297], ["W", 0.1595, 0.1708, 0.0657], ["Se", 0.8258, 0.8366, 0.0013], ["Se", 0.8269, 0.8383, 0.1271], ["W", 0.3269, 0.504, 0.0659], ["Se", 0.9935, 0.1713, 0.0014], ["Se", 0.992, 0.1698, 0.1293], ["W", 0.4933, 0.8373, 0.0658], ["Se", 0.1596, 0.5036, 0.0022], ["Se", 0.1596, 0.5042, 0.1294], ["W", 0.4928, 0.3385, 0.0669], ["Se", 0.1602, 0.0045, 0.002], ["Se", 0.1583, 0.0035, 0.1298], ["W", 0.6584, 0.6695, 0.0655], ["Se", 0.3274, 0.3376, 0.0023], ["Se", 0.3246, 0.337, 0.1301], ["W", 0.826, 0.005, 0.0648], ["Se", 0.4926, 0.6704, 0.0017], ["Se", 0.4933, 0.6709, 0.1298], ["W", 0.6586, 0.1694, 0.0667], ["Se", 0.3267, 0.838, 0.0023], ["Se", 0.3262, 0.8367, 0.1297], ["W", 0.8256, 0.5054, 0.0665], ["Se", 0.492, 0.1709, 0.0041], ["Se", 0.492, 0.1701, 0.1305], ["W", 0.9936, 0.8371, 0.0651], ["Se", 0.6589, 0.5029, 0.0022], ["Se", 0.6598, 0.5056, 0.1308], ["W", 0.9931, 0.3367, 0.0659], ["Se", 0.6586, 0.0048, 0.0016], ["Se", 0.6601, 0.0031, 0.1297], ["O", 0.2936, 0.5559, 0.5971], ["O", 0.5794, 0.8577, 0.7265], ["Sc", 0.6185, 0.9062, 0.3396], ["Sc", 0.6992, 0.8467, 0.7905], ["O", 0.6202, 0.1297, 0.4326], ["Sc", 0.2683, 0.2016, 0.4258], ["Ho", 0.2139, 0.6371, 0.5402], ["O", 0.5069, 0.4933, 0.3126], ["N", 0.185, 0.5184, 0.8017], ["Ho", 0.7181, 0.3772, 0.7337], ["Sc", 0.259, 0.9274, 0.7287], ["O", 0.8153, 0.815, 0.8336], ["O", 0.0815, 0.6515, 0.2881], ["N", 0.265, 0.8301, 0.3659], ["O", 0.9418, 0.0766, 0.5266], ["Sc", 0.7591, 0.2331, 0.3706], ["O", 0.6805, 0.7646, 0.3357], ["Sc", 0.895, 0.493, 0.6191], ["O", 0.864, 0.929, 0.4282], ["N", 0.3364, 0.904, 0.4623], ["Sc", 0.2332, 0.3679, 0.7916], ["Sc", 0.0344, 0.4992, 0.8493], ["O", 0.4155, 0.9418, 0.6862], ["Sc", 0.3666, 0.7002, 0.7719], ["Sc", 0.3614, 0.1969, 0.5551], ["Sc", 0.5909, 0.741, 0.4791], ["O", 0.5343, 0.8112, 0.4059], ["O", 0.9799, 0.6868, 0.3801], ["Sc", 0.6661, 0.6609, 0.2736], ["O", 0.3257, 0.407, 0.7224], ["O", 0.7294, 0.0621, 0.7988], ["Sc", 0.4722, 0.6142, 0.3605], ["Sc", 0.7603, 0.9388, 0.5616], ["O", 0.1518, 0.0238, 0.5521], ["N", 0.8013, 0.08, 0.3645], ["O", 0.0882, 0.8812, 0.7808], ["N", 0.9926, 0.3678, 0.6912], ["O", 0.8092, 0.8399, 0.2465], ["Sc", 0.3534, 0.2443, 0.6778], ["O", 0.2644, 0.9801, 0.2761], ["Sc", 0.981, 0.9358, 0.4893], ["O", 0.5704, 0.1994, 0.8834], ["O", 0.7817, 0.8015, 0.5186], ["O", 0.3496, 0.1029, 0.6268], ["O", 0.5226, 0.1479, 0.5438], ["O", 0.5842, 0.1965, 0.7856], ["N", 0.7355, 0.4504, 0.504], ["O", 0.5709, 0.564, 0.5292], ["O", 0.9492, 0.4181, 0.3765], ["Ho", 0.5375, 0.0847, 0.6267], ["O", 0.1624, 0.4132, 0.5028], ["Sc", 0.3564, 0.4604, 0.5354], ["O", 0.5876, 0.6061, 0.4244], ["O", 0.8984, 0.3168, 0.8871], ["Sc", 0.1417, 0.8173, 0.4354], ["Sc", 0.1231, 0.8353, 0.3177], ["Sc", 0.9861, 0.2755, 0.5309], ["Sc", 0.5646, 0.5171, 0.6253], ["N", 0.6853, 0.1938, 0.689], ["N", 0.3756, 0.3544, 0.6012], ["O", 0.8691, 0.3594, 0.7916], ["O", 0.0614, 0.195, 0.7841], ["O", 0.394, 0.6614, 0.4945], ["Sc", 0.5908, 0.3867, 0.3412], ["O", 0.4544, 0.7382, 0.3028], ["Ho", 0.0655, 0.5571, 0.7346], ["O", 0.3068, 0.1186, 0.7431], ["N", 0.6782, 0.9908, 0.6205], ["N", 0.3556, 0.8437, 0.5798], ["N", 0.8281, 0.81, 0.7277], ["O", 0.1366, 0.0002, 0.4333], ["O", 0.2709, 0.6404, 0.7015], ["O", 0.4333, 0.2231, 0.3864], ["Sc", 0.5724, 0.0325, 0.7421], ["Sc", 0.7135, 0.2661, 0.5131], ["Sc", 0.9657, 0.0587, 0.3717], ["N", 0.6418, 0.9368, 0.5038], ["Sc", 0.8439, 0.1941, 0.6473], ["Sc", 0.1763, 0.8186, 0.8355], ["O", 0.9775, 0.9101, 0.3277], ["O", 0.7725, 0.5845, 0.6107], ["Ho", 0.9054, 0.5179, 0.4456], ["Sc", 0.5243, 0.5017, 0.7652], ["N", 0.2719, 0.5608, 0.3787], ["Sc", 0.8931, 0.7432, 0.6679], ["O", 0.0976, 0.8588, 0.6752], ["O", 0.1494, 0.1605, 0.6705], ["O", 0.877, 0.0763, 0.703], ["N", 0.8746, 0.2772, 0.4686], ["Sc", 0.4731, 0.9535, 0.5179], ["O", 0.7776, 0.599, 0.3067], ["Sc", 0.1094, 0.4106, 0.4189], ["Sc", 0.5705, 0.4406, 0.4648], ["O", 0.398, 0.3571, 0.8163], ["Ho", 0.0438, 0.026, 0.7373], ["N", 0.3695, 0.309, 0.4886], ["Ho", 0.4045, 0.1708, 0.8241], ["O", 0.1198, 0.2386, 0.3999], ["Ho", 0.8029, 0.7167, 0.3856], ["Ho", 0.1923, 0.4001, 0.6574], ["O", 0.0467, 0.6472, 0.5857], ["Sc", 0.7253, 0.2126, 0.8395], ["N", 0.337, 0.865, 0.789], ["O", 0.5546, 0.4095, 0.6922], ["Sc", 0.9062, 0.5286, 0.3233], ["Ho", 0.1922, 0.8839, 0.6005], ["O", 0.1278, 0.6218, 0.459], ["O", 0.0296, 0.2449, 0.6042], ["O", 0.2521, 0.0036, 0.8743], ["Sc", 0.9145, 0.2242, 0.754], ["O", 0.1462, 0.6731, 0.8934], ["O", 0.5485, 0.0483, 0.333], ["O", 0.5194, 0.6644, 0.793], ["Sc", 0.733, 0.8877, 0.6754], ["O", 0.9568, 0.7402, 0.4816], ["O", 0.5864, 0.6938, 0.6421], ["O", 0.8383, 0.3128, 0.5794], ["Sc", 0.2612, 0.6779, 0.3195], ["Sc", 0.054, 0.0837, 0.6041], ["O", 0.7259, 0.338, 0.3158], ["O", 0.8907, 0.9013, 0.6206], ["Sc", 0.7648, 0.0602, 0.4484], ["Sc", 0.3337, 0.728, 0.4288], ["Ho", 0.4298, 0.7603, 0.6444], ["O", 0.8958, 0.5658, 0.6924], ["Sc", 0.431, 0.0346, 0.3989], ["Sc", 0.8747, 0.7161, 0.7916], ["O", 0.0049, 0.6339, 0.8099], ["O", 0.7027, 0.5284, 0.7835], ["O", 0.7126, 0.475, 0.4013], ["Sc", 0.7884, 0.6358, 0.5358], ["H", 0.8455, 0.8722, 0.2128], ["H", 0.9223, 0.8911, 0.2956], ["H", 0.2631, 0.0222, 0.2443], ["H", 0.4911, 0.0422, 0.3045], ["H", 0.2181, 0.0121, 0.9072], ["H", 0.2082, 0.688, 0.9209], ["H", 0.556, 0.1931, 0.9201], ["H", 0.897, 0.3024, 0.9236]]}, "structure_after_r2scan": {"lattice_angstrom": [[11.424, 0.0, 0.0], [-5.712, 9.894, 0.0], [0.0, 0.0, 26.055]], "sites_fractional": [["W", 0.1787, 0.7435, 0.0777], ["Se", 0.8448, 0.411, 0.0138], ["Se", 0.8451, 0.41, 0.142], ["W", 0.3453, 0.0757, 0.0774], ["Se", 0.0117, 0.742, 0.0131], ["Se", 0.0129, 0.7443, 0.142], ["W", 0.1786, 0.2437, 0.0771], ["Se", 0.845, 0.9094, 0.0127], ["Se", 0.8472, 0.9113, 0.1398], ["W", 0.3453, 0.5765, 0.0778], ["Se", 0.0123, 0.2444, 0.0129], ["Se", 0.0114, 0.2428, 0.1413], ["W", 0.5115, 0.9098, 0.0772], ["Se", 0.1788, 0.5763, 0.0139], ["Se", 0.1784, 0.5767, 0.142], ["W", 0.512, 0.4103, 0.0781], ["Se", 0.1793, 0.0768, 0.013], ["Se", 0.1784, 0.0767, 0.1409], ["W", 0.6782, 0.7433, 0.0773], ["Se", 0.3462, 0.4106, 0.0135], ["Se", 0.3444, 0.4095, 0.1419], ["W", 0.8454, 0.0773, 0.0766], ["Se", 0.5113, 0.7428, 0.0132], ["Se", 0.512, 0.7439, 0.1416], ["W", 0.6785, 0.2435, 0.0777], ["Se", 0.3447, 0.9093, 0.0129], ["Se", 0.3457, 0.9097, 0.1418], ["W", 0.8455, 0.5775, 0.0781], ["Se", 0.5116, 0.2438, 0.0139], ["Se", 0.5114, 0.2424, 0.1419], ["W", 0.0128, 0.9094, 0.0767], ["Se", 0.6785, 0.5763, 0.0138], ["Se", 0.6788, 0.5782, 0.1427], ["W", 0.0116, 0.41, 0.0777], ["Se", 0.6781, 0.0772, 0.0129], ["Se", 0.6789, 0.0762, 0.1413], ["O", 0.2918, 0.5362, 0.5944], ["O", 0.5746, 0.8357, 0.7241], ["Sc", 0.631, 0.8826, 0.3263], ["Sc", 0.6968, 0.8243, 0.7872], ["O", 0.6309, 0.1237, 0.4146], ["Sc", 0.2664, 0.1779, 0.4235], ["Ho", 0.214, 0.6199, 0.5375], ["O", 0.5068, 0.4745, 0.3134], ["N", 0.1826, 0.4949, 0.8002], ["Ho", 0.7171, 0.3554, 0.7307], ["Sc", 0.2549, 0.904, 0.7274], ["O", 0.811, 0.7924, 0.8316], ["O", 0.079, 0.6225, 0.2837], ["N", 0.2629, 0.8147, 0.3577], ["O", 0.9491, 0.0617, 0.5269], ["Sc", 0.7576, 0.2081, 0.3529], ["O", 0.6743, 0.7338, 0.3406], ["Sc", 0.8912, 0.4801, 0.6134], ["O", 0.8469, 0.9112, 0.4286], ["N", 0.3374, 0.9041, 0.4534], ["Sc", 0.2332, 0.3448, 0.7883], ["Sc", 0.0271, 0.4764, 0.8459], ["O", 0.4108, 0.9182, 0.6835], ["Sc", 0.364, 0.6769, 0.7697], ["Sc", 0.3588, 0.1702, 0.5528], ["Sc", 0.5964, 0.7524, 0.4698], ["O", 0.532, 0.8032, 0.3995], ["O", 0.9801, 0.667, 0.3745], ["Sc", 0.6535, 0.6409, 0.2759], ["O", 0.325, 0.3838, 0.7195], ["O", 0.7259, 0.0419, 0.7977], ["Sc", 0.4684, 0.5952, 0.3624], ["Sc", 0.7591, 0.9319, 0.5578], ["O", 0.1515, 0.9983, 0.5503], ["N", 0.812, 0.0627, 0.3561], ["O", 0.0845, 0.8594, 0.7794], ["N", 0.9962, 0.3377, 0.6937], ["O", 0.7255, 0.8477, 0.256], ["Sc", 0.3516, 0.2212, 0.6759], ["O", 0.194, 0.9328, 0.2529], ["Sc", 0.9686, 0.9147, 0.4867], ["O", 0.5606, 0.1749, 0.8814], ["O", 0.767, 0.7855, 0.5172], ["O", 0.3501, 0.0813, 0.6249], ["O", 0.5229, 0.1285, 0.5417], ["O", 0.5818, 0.1772, 0.783], ["N", 0.7382, 0.4346, 0.5031], ["O", 0.5651, 0.5331, 0.5338], ["O", 0.9374, 0.3951, 0.3715], ["Ho", 0.5357, 0.0579, 0.624], ["O", 0.1674, 0.4039, 0.5], ["Sc", 0.3539, 0.4359, 0.5355], ["O", 0.5842, 0.5919, 0.4276], ["O", 0.8848, 0.3025, 0.8886], ["Sc", 0.1363, 0.8034, 0.4294], ["Sc", 0.11, 0.8038, 0.3104], ["Sc", 0.9918, 0.2608, 0.53], ["Sc", 0.5609, 0.4952, 0.622], ["N", 0.681, 0.171, 0.6864], ["N", 0.365, 0.3275, 0.5999], ["O", 0.8663, 0.3365, 0.7901], ["O", 0.0637, 0.1692, 0.7829], ["O", 0.4023, 0.68, 0.4911], ["Sc", 0.5804, 0.3595, 0.3402], ["O", 0.451, 0.704, 0.2996], ["Ho", 0.0628, 0.5296, 0.7319], ["O", 0.3031, 0.0952, 0.7416], ["N", 0.6756, 0.9675, 0.6194], ["N", 0.3547, 0.8264, 0.5771], ["N", 0.8239, 0.7855, 0.7262], ["O", 0.1148, 0.9806, 0.4282], ["O", 0.2666, 0.6173, 0.6992], ["O", 0.4219, 0.1938, 0.3782], ["Sc", 0.5694, 0.011, 0.7396], ["Sc", 0.7204, 0.2527, 0.5156], ["Sc", 0.9717, 0.039, 0.3743], ["N", 0.6493, 0.9477, 0.4994], ["Sc", 0.8462, 0.176, 0.6479], ["Sc", 0.1723, 0.7963, 0.8334], ["O", 0.9732, 0.8879, 0.3296], ["O", 0.7717, 0.57, 0.6081], ["Ho", 0.9012, 0.4965, 0.4412], ["Sc", 0.5252, 0.4805, 0.7615], ["N", 0.2669, 0.5441, 0.378], ["Sc", 0.8909, 0.7222, 0.6658], ["O", 0.0949, 0.8387, 0.6747], ["O", 0.1466, 0.137, 0.6686], ["O", 0.8713, 0.0498, 0.7037], ["N", 0.8815, 0.2697, 0.4687], ["Sc", 0.464, 0.9325, 0.5132], ["O", 0.7917, 0.6032, 0.2993], ["Sc", 0.1032, 0.3889, 0.4175], ["Sc", 0.5699, 0.4251, 0.4651], ["O", 0.3982, 0.3354, 0.8134], ["Ho", 0.0417, 0.0027, 0.734], ["N", 0.3701, 0.2861, 0.4863], ["Ho", 0.4014, 0.1505, 0.8208], ["O", 0.123, 0.2243, 0.3999], ["Ho", 0.8046, 0.6972, 0.3873], ["Ho", 0.1931, 0.3767, 0.655], ["O", 0.0492, 0.6339, 0.5822], ["Sc", 0.7193, 0.1918, 0.837], ["N", 0.3342, 0.8421, 0.7878], ["O", 0.5546, 0.3866, 0.6892], ["Sc", 0.8998, 0.5109, 0.3185], ["Ho", 0.1934, 0.8657, 0.6008], ["O", 0.1251, 0.617, 0.4569], ["O", 0.0304, 0.2262, 0.6036], ["O", 0.241, 0.9865, 0.8702], ["Sc", 0.9145, 0.1976, 0.7552], ["O", 0.1306, 0.6488, 0.8928], ["O", 0.5604, 0.0279, 0.3193], ["O", 0.5168, 0.6408, 0.7897], ["Sc", 0.7287, 0.8636, 0.6728], ["O", 0.9343, 0.719, 0.4713], ["O", 0.5767, 0.6664, 0.6431], ["O", 0.8436, 0.2971, 0.5795], ["Sc", 0.2598, 0.6542, 0.3154], ["Sc", 0.0525, 0.0618, 0.6014], ["O", 0.7174, 0.326, 0.3063], ["O", 0.8893, 0.8803, 0.6193], ["Sc", 0.7623, 0.0601, 0.4398], ["Sc", 0.329, 0.7183, 0.4242], ["Ho", 0.4256, 0.7373, 0.6427], ["O", 0.8953, 0.5397, 0.6882], ["Sc", 0.4373, 0.0159, 0.3875], ["Sc", 0.8725, 0.6944, 0.7896], ["O", 0.0038, 0.6113, 0.8055], ["O", 0.7026, 0.5056, 0.7803], ["O", 0.7088, 0.4622, 0.3975], ["Sc", 0.7783, 0.6206, 0.5332], ["H", 0.7593, 0.8975, 0.2247], ["H", 0.9168, 0.8768, 0.3002], ["H", 0.1888, 0.011, 0.2424], ["H", 0.5162, 0.0295, 0.2879], ["H", 0.1644, 0.9967, 0.8789], ["H", 0.1961, 0.661, 0.9184], ["H", 0.5518, 0.1787, 0.9179], ["H", 0.8824, 0.2887, 0.9251]]}, "definitions": "The barrier for holes is the channel's valence edge less the insulator's, and that for electrons is the insulator's conduction edge less the channel's. By our own rule, the glass's valence edge passes over one filled level for every 20 anions, which in oxides usually puts it 0.2 to 0.7 eV under the highest, and with nitrogen can put it further. Its conduction edge passes over up to as many empty levels that are spread over fewer than ten atoms.", "run_times": ["r²SCAN and HSE06 on the channel in our DFT code, 2 runs (3 to 12 atoms): 24 to 45 s each on 16 vCPUs (AMD EPYC, Intel Xeon).", "melt, quench and vibrations of the glass with PET-MAD, 6 runs (106 atoms): 2,029 to 2,406 s each on 4 vCPUs (AMD EPYC).", "r²SCAN relaxation of the glass in our DFT code, 6 runs (106 atoms): 216 to 1,196 s each on 16 vCPUs (AMD EPYC, Intel Xeon).", "levels of the glass in our DFT code, once with HSE06 and twice with dielectric-dependent PBE0, 6 runs (106 atoms): 260 to 444 s each on 16 vCPUs (AMD EPYC).", "melt and quench of the film with PET-MAD, 16 runs (139 atoms): 805 to 3,148 s each on 4 vCPUs (AMD EPYC, Intel Xeon).", "relaxation of the sheet on the film with PET-MAD and D3, 16 runs (175 atoms): 411 to 931 s each on 4 vCPUs (AMD EPYC).", "r²SCAN+rVV10 relaxation of the stack in our DFT code, 16 runs (175 atoms): 119 to 485 s each on 16 vCPUs (AMD EPYC, Intel Xeon)."]}